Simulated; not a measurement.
{"formula": "C11H11BrS3Si", "space_group": "P-1", "property": "relaxed structure and formation energy", "method": {"name": "r²SCAN+rVV10", "program": "dft", "known_error": "On molecular and organic crystals with hydrogen in our tests, none with a Hubbard U, it put 14 formation energies 0.1 eV per atom below their measured enthalpies, and made volumes 5% too small, on average. Its competing phases and elements may have used any of our builds. Put on one zero, their energies agreed within 0.13 meV per atom in nine of ten, but about one magnetic run in fifty ended in another state."}, "notes": ["DFT took every step of the relaxation. No distortion of lower symmetry was looked for, except any that an order of spins or orbitals brings, so the crystal may be unstable against one.", "The hull is built from a list of measured and predicted phases of these elements, in the same method. Most of those were relaxed by a learned potential and then loosely by DFT, which in a few left the potential's cell as it was.", "The formation energy leaves out zero-point energy, which matters with so much hydrogen.", "The cohesive energy is relative to free atoms, and not to free molecules.", "An organic compound can lie far above the hull and still keep, since its bonds change only over high barriers.", "The groups are judged by their atoms' distances, and leave out bonds to metals.", "A label such as C1 counts that element's sites, in the structure's order.", "Our list of phases has no other structure of this formula, so none was compared.", "In a crystal of molecules, the gap in r²SCAN+rVV10 was typically 35 to 45% narrower than by G₀W₀ in our tests."], "structure": {"cell": {"a": 7.893, "b": 9.31, "c": 9.748, "alpha": 87.07, "beta": 80, "gamma": 68.42}, "sites": [["Si", "2i", 0.1378, 0.1928, 0.4281], ["C", "2i", 0.1123, 0.7257, 0.5864], ["C", "2i", 0.1646, 0.4558, 0.2653], ["C", "2i", 0.1729, 0.7486, 0.0224], ["C", "2i", 0.1756, 0.1461, 0.6117], ["C", "2i", 0.2344, 0.3428, 0.3588], ["C", "2i", 0.2469, 0.8433, 0.944], ["C", "2i", 0.2564, 0.015, 0.3161], ["C", "2i", 0.2826, 0.5376, 0.215], ["C", "2i", 0.2862, 0.6552, 0.1157], ["C", "2i", 0.4434, 0.4847, 0.274], ["C", "2i", 0.4487, 0.6846, 0.1036], ["H", "2i", 0.034, 0.4771, 0.2314], ["H", "2i", 0.1281, 0.7044, 0.6958], ["H", "2i", 0.1214, 0.2495, 0.6778], ["H", "2i", 0.1066, 0.0675, 0.656], ["H", "2i", 0.1797, 0.8066, 0.5476], ["H", "2i", 0.185, 0.6173, 0.5276], ["H", "2i", 0.1903, 0.924, 0.8654], ["H", "2i", 0.207, 0.9221, 0.3523], ["H", "2i", 0.2324, 0.04, 0.209], ["H", "2i", 0.3227, 0.0892, 0.617], ["H", "2i", 0.4059, 0.9699, 0.3137], ["S", "2i", 0.4028, 0.4237, 0.7862], ["S", "2i", 0.4473, 0.3378, 0.3881], ["S", "2i", 0.4612, 0.8208, 0.9814], ["Br", "2i", 0.054, 0.2654, 0.998]], "relaxed_in": "r²SCAN+rVV10", "before_relaxation": {"source": "a measured one from the Crystallography Open Database", "space_group": "P-1", "cell": {"a": 8.05, "b": 9.591, "c": 9.965, "alpha": 85.85, "beta": 79.66, "gamma": 68.22}, "sites": [["Si", "2i", 0.1469, 0.1991, 0.4302], ["C", "2i", 0.0986, 0.7218, 0.5763], ["C", "2i", 0.1767, 0.4513, 0.2597], ["C", "2i", 0.1827, 0.7465, 0.0211], ["C", "2i", 0.1892, 0.1579, 0.6086], ["C", "2i", 0.2426, 0.3426, 0.3537], ["C", "2i", 0.2487, 0.8395, 0.9509], ["C", "2i", 0.2579, 0.0264, 0.3258], ["C", "2i", 0.2915, 0.5328, 0.2105], ["C", "2i", 0.2934, 0.6516, 0.1135], ["C", "2i", 0.4456, 0.4832, 0.2697], ["C", "2i", 0.4478, 0.6831, 0.1072], ["H", "2i", 0.0668, 0.4701, 0.2306], ["H", "2i", 0.1167, 0.7012, 0.6694], ["H", "2i", 0.1326, 0.2483, 0.6613], ["H", "2i", 0.1395, 0.0844, 0.6475], ["H", "2i", 0.1527, 0.7928, 0.538], ["H", "2i", 0.1539, 0.6305, 0.525], ["H", "2i", 0.201, 0.914, 0.878], ["H", "2i", 0.2103, 0.9514, 0.3638], ["H", "2i", 0.2345, 0.049, 0.234], ["H", "2i", 0.3175, 0.1197, 0.6094], ["H", "2i", 0.3863, 0.9895, 0.3255], ["S", "2i", 0.4057, 0.4237, 0.7846], ["S", "2i", 0.4497, 0.3403, 0.3852], ["S", "2i", 0.4589, 0.822, 0.9903], ["Br", "2i", 0.0401, 0.2683, 1]]}}, "values": {"formation_energy_eV_per_atom": -0.004, "energy_above_hull_meV_per_atom": 231, "cohesive_energy_eV_per_atom": 4.67, "band_gap_eV": 3.1, "gap_is_direct": false, "least_direct_gap_eV": 3.15, "density_g_per_cm3": 1.76, "volume_Å3_per_atom": 12.15, "magnetic_order": "none", "covalent_groups_of_non_metals_per_formula_unit": {"C11H11BrS3Si": 1}, "dimensions_of_bonding": 0, "is_polar": false, "nearest_neighbours_Å": {"C–H": 1.08, "C–C": 1.36, "C–S": 1.71, "Si–C": 1.86, "C–Br": 1.89}, "neighbours": {"Si": "4 C (1 at 1.86 and 3 at 1.87 Å) [SiC₄ tetrahedron, angles 106 to 112°]", "C1, C4 and C7": "3 H at 1.09 Å and 1 Si at 1.86 to 1.87 Å", "C2": "1 H at 1.08 Å and 2 C at 1.38 and 1.42 Å (C–C–C 114°)", "C3": "2 C at 1.36 and 1.42 Å (114° apart) and 1 Br at 1.89 Å", "C5": "1 C at 1.38 Å, 1 S at 1.74 Å and 1 Si at 1.87 Å", "C6": "1 H at 1.08 Å, 1 C at 1.36 Å and 1 S at 1.73 Å (C–C–S 112°)", "C8 and C9": "3 C at 1.39 to 1.43 Å", "C10 and C11": "1 C at 1.39 to 1.40 Å and 2 S at 1.71 to 1.73 Å", "H1, H2, H3, H4, H5, H6, H7, H8, H9, H10 and H11": "1 C at 1.08 to 1.09 Å", "S1, S2 and S3": "2 C at 1.71 to 1.74 Å (89 to 92° apart)", "Br": "1 C at 1.89 Å"}, "lowest_mixture_of_other_formulas": [{"formula": "CH4", "space_group": "I-43m", "share_of_atoms": 0.509, "formation_energy_eV_per_atom": -0.258, "structure_is_from": "the Materials Project"}, {"formula": "C", "share_of_atoms": 0.306}, {"formula": "Si2S3Br2", "space_group": "P-1", "share_of_atoms": 0.13, "formation_energy_eV_per_atom": -0.805, "structure_is_by_analogy": true}, {"formula": "S", "share_of_atoms": 0.056}], "energy_above_that_mixture_meV_per_atom": 231}, "measured": ["Measured at an unlisted temperature: a = 8.050 Å, b = 9.591 Å, c = 9.965 Å, α = 85.85°, β = 79.66° and γ = 68.22° (Journal of Organic Chemistry, 2009; COD 4024240). The relaxed volume is 6.7% smaller. In the measured cell, the relaxed fractional coordinates put every atom but H within 0.19 Å of its measured place, and every H within 0.36 Å. A measured place of H is often rough, above all where it was found with X-rays, which hardly see H and put it too near the atom that it is bonded to."], "notes_on_the_results": {"notes": ["Its volume ends 7% smaller than in the measured structure from which it began. The calculation leaves out thermal and zero-point expansion.", "The strongest bonds, judged by their lengths, form separate SiC₁₁H₁₁S₃Br groups, and the shortest contact between those is H–H at 2.16 Å. Between atoms other than H it is C–S at 3.36 Å.", "The formation energy is relative to diamond Si, graphite, H₂ molecules, orthorhombic S₈ and solid Br₂.", "No moments survive from a start with parallel spins.", "The band gap is indirect, from a point near k = (0.29, 0.22, 0.45) to the zone-boundary point k = (0.5, 0.5, 0). The least direct gap lies at a point near k = (0.5, 0.44, 0.14). Here k is in the reciprocal axes of the conventional cell."]}, "run_times": {"relaxation_and_ground_state": ["The learned potential PET-MAD, first guess at the structure, which DFT may not use (54 atoms): 25 s on 4 vCPUs (Intel Xeon).", "r²SCAN+rVV10 single point, 2 runs (54 atoms, 18 k-points, spin-polarised): 11 to 12 s each on 16 vCPUs (AMD EPYC).", "r²SCAN+rVV10 relaxation, 6 runs (54 atoms): from 9 s (18 k-points, 2 steps) to 36 s (18 k-points, 12 steps) on 16 vCPUs (AMD EPYC), summing to 2.2 min.", "r²SCAN+rVV10 single point with band energies, 2 runs (54 atoms, 18 k-points): 14 s (bands at 38 k-points) and 22 s (bands at 95 k-points) on 16 vCPUs (AMD EPYC).", "Together these used 53 vCPU-minutes."]}}